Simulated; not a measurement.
{"material": "Au in Ag", "family": "solutes and stacking faults in silver and gold", "design": {"metal": "Ag", "solute": "Au"}, "subject": "A solute's effect on the intrinsic stacking fault of an fcc metal", "method": "The DFT code: r²SCAN with PAW at 420 eV and Gaussian smearing of 0.2 eV, extrapolated to none. Periodic stacks of six close-packed layers of four atoms, with and without an intrinsic fault, have their atoms relaxed in a fixed cell, on a mesh of 15×15×5 k-points, or 17×17×6 in Cu. A solute's volume comes from the stress in a cube of 108 atoms, which the learned potential PET-OMat relaxes first. It has 6×6×6 k-points, or 3×3×3 where a solute off centre leaves too little symmetry, which moved three solutes' volumes by 0.3 to 0.8 Å³. Solutes from Ti to Co, Nb to Ru and Ta to Os are given a starting spin. If PET-OMat finds that a rattle lowers any stack with the solute, all four start from its rattled minima. Those stacks, and the ones with spin in Ag or Au, have 11×11×4 k-points, or 13×13×5 in Cu.", "check_against_measurements": {"summary": "Six pure metals' faults were compared with the medians of electron microscopy's values (among them Cockayne 1971, Stobbs 1971, Jenkins 1972, Carter 1977, Mills 1989 and Balk 2001), and the ratio between two of them was about 30% off. Five solutes' slopes were 1.6 mJ/m² off for each at.%, against 2.7 for predicting no change: Sn in Ag (Ruff 1967), and in Cu, where ours were all steeper, Al (Carter 1977 and others), Mn (Phil. Mag. A 56, 161, 1987), Zn (Howie 1961) and Ge (J. Phys. Soc. Japan 18 Suppl. II, 118, 1963), the last two being single alloys of 8 to 10 at.% that we set against other studies' pure Cu. A sixth, Mg in Al (Kritzinger 1967), whose measured change is within its own error, was missed by 36. Those slopes took the pure metal as the zero. After tests in thicker stacks the third layer replaced it, and the same five are then 0.95 mJ/m² off, which is no fresh test. Differences between solutes were tested only within Cu, while nothing checks a solute in Au or the added volume.", "properties": {"slope of the stacking-fault energy": {"bar": "missed, with an error of 1.6 mJ/m² on five solutes in Cu and Ag, which is just at the bar and beats the 2.7 of predicting no change, though counting an imprecise measurement in Al would make both about 15, and the slope's zero has since been changed", "least_change_taken_as_resolved": "2.4 mJ/m² per at.%"}}}, "limits": "All is at 0 K. The solute takes the place of a metal atom and lies at random, so it doesn't gather at the fault, and whether it would dissolve or precipitate isn't tested. Each solute has six images of itself two bond lengths away in its layer, with their spins parallel. The third layer is the slope's zero, which leaves out whatever the solute does from afar, as by swelling the lattice. For six solutes in Cu, five of them picked since their third layer lay far from the pure metal's value, stacks of twelve layers gave slopes within 1.0 mJ/m² of these with their own farthest layer as the zero, and within 2.6 with the pure metal as the zero. All four slopes that were checked in Cu were 0.4 to 1.2 mJ/m² too negative, so the sign of a slope smaller than that is unsure. A solute with spin starts from one state in each cell, and no lower one is sought. In the DFT code, another start lowered the unrelaxed stack with the solute beside the fault by 0.04 to 0.06 eV for Ti in Ag, by 0.02 for V in Au, and by under 0.01 for six other pairs. There 0.01 eV is 0.4 mJ/m² in the slope, so the sign of Ti's in Ag is unsure.", "values": [{"property": "volume that one dissolved atom adds", "value": 0.17, "unit": "Å³"}, {"property": "stacking-fault energy of the pure metal", "value": 18.212, "unit": "mJ/m²"}, {"property": "slope of the stacking-fault energy", "value": 0.282, "unit": "mJ/m² per at.%"}], "report": "Ag is fcc here, with a = 4.105 Å and a bulk modulus of 102 GPa.\nIn the grain, Au (in place of one Ag, 12 neighbours at 2.90 Å and the next at 4.11) changes the volume by +0.17 Å³, or +1% of one Ag atom's. The learned potential PET-OMat relaxed that cell, and r²SCAN's forces on it were too small to ask for a further step.\nAt 0 K, the intrinsic stacking fault of pure Ag costs 18.2 mJ/m². With Au as a quarter of the first, second or third layer from the fault, it costs 20.7, 19.0 or 18.0. In so thin a stack the solute's images can shift all three alike, so the third is taken as the zero. A random solution has the first two's differences from it on both sides of the fault, so each at.% changes the fault's energy by +0.28 mJ/m².", "cells": [{"cell": "clean grain", "dft_version": "0.2.0", "k_mesh": [6, 6, 6], "energy_eV": -821225.5032094361, "stress_GPa": [[0.0319, -0.0, 0.0], [-0.0, 0.0319, -0.0], [0.0, -0.0, 0.0319]], "total_site_moment_bohr_magnetons": 0.0, "start_made_by": "the ideal lattice", "start_angstrom": {"symbols": ["Ag", "Ag", "Ag", "Ag", "Ag", "Ag", "Ag", "Ag", "Ag", "Ag", "Ag", "Ag", "Ag", "Ag", "Ag", "Ag", "Ag", "Ag", "Ag", "Ag", "Ag", "Ag", "Ag", "Ag", "Ag", "Ag", "Ag", "Ag", "Ag", "Ag", "Ag", "Ag", "Ag", "Ag", "Ag", "Ag", "Ag", "Ag", "Ag", "Ag", "Ag", "Ag", "Ag", "Ag", "Ag", "Ag", "Ag", "Ag", "Ag", "Ag", "Ag", "Ag", "Ag", "Ag", "Ag", "Ag", "Ag", "Ag", "Ag", "Ag", "Ag", "Ag", "Ag", "Ag", "Ag", "Ag", "Ag", "Ag", "Ag", "Ag", "Ag", "Ag", "Ag", "Ag", "Ag", "Ag", "Ag", "Ag", "Ag", "Ag", "Ag", "Ag", "Ag", "Ag", "Ag", "Ag", "Ag", "Ag", "Ag", "Ag", "Ag", "Ag", "Ag", "Ag", "Ag", "Ag", "Ag", "Ag", "Ag", "Ag", "Ag", "Ag", "Ag", "Ag", "Ag", "Ag", "Ag", "Ag"], "cell": [[12.3144, 0.0, 0.0], [0.0, 12.3144, 0.0], [0.0, 0.0, 12.3144]], "positions": [[0.0, 0.0, 0.0], [0.0, 2.0524, 2.0524], [2.0524, 0.0, 2.0524], [2.0524, 2.0524, 0.0], [0.0, 0.0, 4.1048], [0.0, 2.0524, 6.1572], [2.0524, 0.0, 6.1572], [2.0524, 2.0524, 4.1048], [0.0, 0.0, 8.2096], [0.0, 2.0524, 10.262], [2.0524, 0.0, 10.262], [2.0524, 2.0524, 8.2096], [0.0, 4.1048, 0.0], [0.0, 6.1572, 2.0524], [2.0524, 4.1048, 2.0524], [2.0524, 6.1572, 0.0], [0.0, 4.1048, 4.1048], [0.0, 6.1572, 6.1572], [2.0524, 4.1048, 6.1572], [2.0524, 6.1572, 4.1048], [0.0, 4.1048, 8.2096], [0.0, 6.1572, 10.262], [2.0524, 4.1048, 10.262], [2.0524, 6.1572, 8.2096], [0.0, 8.2096, 0.0], [0.0, 10.262, 2.0524], [2.0524, 8.2096, 2.0524], [2.0524, 10.262, 0.0], [0.0, 8.2096, 4.1048], [0.0, 10.262, 6.1572], [2.0524, 8.2096, 6.1572], [2.0524, 10.262, 4.1048], [0.0, 8.2096, 8.2096], [0.0, 10.262, 10.262], [2.0524, 8.2096, 10.262], [2.0524, 10.262, 8.2096], [4.1048, 0.0, 0.0], [4.1048, 2.0524, 2.0524], [6.1572, 0.0, 2.0524], [6.1572, 2.0524, 0.0], [4.1048, 0.0, 4.1048], [4.1048, 2.0524, 6.1572], [6.1572, 0.0, 6.1572], [6.1572, 2.0524, 4.1048], [4.1048, 0.0, 8.2096], [4.1048, 2.0524, 10.262], [6.1572, 0.0, 10.262], [6.1572, 2.0524, 8.2096], [4.1048, 4.1048, 0.0], [4.1048, 6.1572, 2.0524], [6.1572, 4.1048, 2.0524], [6.1572, 6.1572, 0.0], [4.1048, 4.1048, 4.1048], [4.1048, 6.1572, 6.1572], [6.1572, 4.1048, 6.1572], [6.1572, 6.1572, 4.1048], [4.1048, 4.1048, 8.2096], [4.1048, 6.1572, 10.262], [6.1572, 4.1048, 10.262], [6.1572, 6.1572, 8.2096], [4.1048, 8.2096, 0.0], [4.1048, 10.262, 2.0524], [6.1572, 8.2096, 2.0524], [6.1572, 10.262, 0.0], [4.1048, 8.2096, 4.1048], [4.1048, 10.262, 6.1572], [6.1572, 8.2096, 6.1572], [6.1572, 10.262, 4.1048], [4.1048, 8.2096, 8.2096], [4.1048, 10.262, 10.262], [6.1572, 8.2096, 10.262], [6.1572, 10.262, 8.2096], [8.2096, 0.0, 0.0], [8.2096, 2.0524, 2.0524], [10.262, 0.0, 2.0524], [10.262, 2.0524, 0.0], [8.2096, 0.0, 4.1048], [8.2096, 2.0524, 6.1572], [10.262, 0.0, 6.1572], [10.262, 2.0524, 4.1048], [8.2096, 0.0, 8.2096], [8.2096, 2.0524, 10.262], [10.262, 0.0, 10.262], [10.262, 2.0524, 8.2096], [8.2096, 4.1048, 0.0], [8.2096, 6.1572, 2.0524], [10.262, 4.1048, 2.0524], [10.262, 6.1572, 0.0], [8.2096, 4.1048, 4.1048], [8.2096, 6.1572, 6.1572], [10.262, 4.1048, 6.1572], [10.262, 6.1572, 4.1048], [8.2096, 4.1048, 8.2096], [8.2096, 6.1572, 10.262], [10.262, 4.1048, 10.262], [10.262, 6.1572, 8.2096], [8.2096, 8.2096, 0.0], [8.2096, 10.262, 2.0524], [10.262, 8.2096, 2.0524], [10.262, 10.262, 0.0], [8.2096, 8.2096, 4.1048], [8.2096, 10.262, 6.1572], [10.262, 8.2096, 6.1572], [10.262, 10.262, 4.1048], [8.2096, 8.2096, 8.2096], [8.2096, 10.262, 10.262], [10.262, 8.2096, 10.262], [10.262, 10.262, 8.2096]]}, "relaxed_by_dft_angstrom": {"symbols": ["Ag", "Ag", "Ag", "Ag", "Ag", "Ag", "Ag", "Ag", "Ag", "Ag", "Ag", "Ag", "Ag", "Ag", "Ag", "Ag", "Ag", "Ag", "Ag", "Ag", "Ag", "Ag", "Ag", "Ag", "Ag", "Ag", "Ag", "Ag", "Ag", "Ag", "Ag", "Ag", "Ag", "Ag", "Ag", "Ag", "Ag", "Ag", "Ag", "Ag", "Ag", "Ag", "Ag", "Ag", "Ag", "Ag", "Ag", "Ag", "Ag", "Ag", "Ag", "Ag", "Ag", "Ag", "Ag", "Ag", "Ag", "Ag", "Ag", "Ag", "Ag", "Ag", "Ag", "Ag", "Ag", "Ag", "Ag", "Ag", "Ag", "Ag", "Ag", "Ag", "Ag", "Ag", "Ag", "Ag", "Ag", "Ag", "Ag", "Ag", "Ag", "Ag", "Ag", "Ag", "Ag", "Ag", "Ag", "Ag", "Ag", "Ag", "Ag", "Ag", "Ag", "Ag", "Ag", "Ag", "Ag", "Ag", "Ag", "Ag", "Ag", "Ag", "Ag", "Ag", "Ag", "Ag", "Ag", "Ag"], "cell": [[12.3144, 0.0, 0.0], [0.0, 12.3144, 0.0], [0.0, 0.0, 12.3144]], "positions": [[0.0, 0.0, 0.0], [0.0, 2.0524, 2.0524], [2.0524, 0.0, 2.0524], [2.0524, 2.0524, 0.0], [0.0, 0.0, 4.1048], [0.0, 2.0524, 6.1572], [2.0524, 0.0, 6.1572], [2.0524, 2.0524, 4.1048], [0.0, 0.0, 8.2096], [0.0, 2.0524, 10.262], [2.0524, 0.0, 10.262], [2.0524, 2.0524, 8.2096], [0.0, 4.1048, 0.0], [0.0, 6.1572, 2.0524], [2.0524, 4.1048, 2.0524], [2.0524, 6.1572, 0.0], [0.0, 4.1048, 4.1048], [0.0, 6.1572, 6.1572], [2.0524, 4.1048, 6.1572], [2.0524, 6.1572, 4.1048], [0.0, 4.1048, 8.2096], [0.0, 6.1572, 10.262], [2.0524, 4.1048, 10.262], [2.0524, 6.1572, 8.2096], [0.0, 8.2096, 0.0], [0.0, 10.262, 2.0524], [2.0524, 8.2096, 2.0524], [2.0524, 10.262, 0.0], [0.0, 8.2096, 4.1048], [0.0, 10.262, 6.1572], [2.0524, 8.2096, 6.1572], [2.0524, 10.262, 4.1048], [0.0, 8.2096, 8.2096], [0.0, 10.262, 10.262], [2.0524, 8.2096, 10.262], [2.0524, 10.262, 8.2096], [4.1048, 0.0, 0.0], [4.1048, 2.0524, 2.0524], [6.1572, 0.0, 2.0524], [6.1572, 2.0524, 0.0], [4.1048, 0.0, 4.1048], [4.1048, 2.0524, 6.1572], [6.1572, 0.0, 6.1572], [6.1572, 2.0524, 4.1048], [4.1048, 0.0, 8.2096], [4.1048, 2.0524, 10.262], [6.1572, 0.0, 10.262], [6.1572, 2.0524, 8.2096], [4.1048, 4.1048, 0.0], [4.1048, 6.1572, 2.0524], [6.1572, 4.1048, 2.0524], [6.1572, 6.1572, 0.0], [4.1048, 4.1048, 4.1048], [4.1048, 6.1572, 6.1572], [6.1572, 4.1048, 6.1572], [6.1572, 6.1572, 4.1048], [4.1048, 4.1048, 8.2096], [4.1048, 6.1572, 10.262], [6.1572, 4.1048, 10.262], [6.1572, 6.1572, 8.2096], [4.1048, 8.2096, 0.0], [4.1048, 10.262, 2.0524], [6.1572, 8.2096, 2.0524], [6.1572, 10.262, 0.0], [4.1048, 8.2096, 4.1048], [4.1048, 10.262, 6.1572], [6.1572, 8.2096, 6.1572], [6.1572, 10.262, 4.1048], [4.1048, 8.2096, 8.2096], [4.1048, 10.262, 10.262], [6.1572, 8.2096, 10.262], [6.1572, 10.262, 8.2096], [8.2096, 0.0, 0.0], [8.2096, 2.0524, 2.0524], [10.262, 0.0, 2.0524], [10.262, 2.0524, 0.0], [8.2096, 0.0, 4.1048], [8.2096, 2.0524, 6.1572], [10.262, 0.0, 6.1572], [10.262, 2.0524, 4.1048], [8.2096, 0.0, 8.2096], [8.2096, 2.0524, 10.262], [10.262, 0.0, 10.262], [10.262, 2.0524, 8.2096], [8.2096, 4.1048, 0.0], [8.2096, 6.1572, 2.0524], [10.262, 4.1048, 2.0524], [10.262, 6.1572, 0.0], [8.2096, 4.1048, 4.1048], [8.2096, 6.1572, 6.1572], [10.262, 4.1048, 6.1572], [10.262, 6.1572, 4.1048], [8.2096, 4.1048, 8.2096], [8.2096, 6.1572, 10.262], [10.262, 4.1048, 10.262], [10.262, 6.1572, 8.2096], [8.2096, 8.2096, 0.0], [8.2096, 10.262, 2.0524], [10.262, 8.2096, 2.0524], [10.262, 10.262, 0.0], [8.2096, 8.2096, 4.1048], [8.2096, 10.262, 6.1572], [10.262, 8.2096, 6.1572], [10.262, 10.262, 4.1048], [8.2096, 8.2096, 8.2096], [8.2096, 10.262, 10.262], [10.262, 8.2096, 10.262], [10.262, 10.262, 8.2096]]}}, {"cell": "grain with one Au", "site": "in place of one Ag, 12 neighbours at 2.90 Å and the next at 4.11", "energy_from_the_grain_eV": 0.0, "dft_version": "0.2.0", "k_mesh": [6, 6, 6], "energy_eV": -826785.3060263814, "stress_GPa": [[0.0226, -0.0, -0.0], [-0.0, 0.0226, -0.0], [-0.0, -0.0, 0.0226]], "total_site_moment_bohr_magnetons": 0.0, "start_made_by": "relaxation in the learned potential PET-OMat", "start_angstrom": {"symbols": ["Au", "Ag", "Ag", "Ag", "Ag", "Ag", "Ag", "Ag", "Ag", "Ag", "Ag", "Ag", "Ag", "Ag", "Ag", "Ag", "Ag", "Ag", "Ag", "Ag", "Ag", "Ag", "Ag", "Ag", "Ag", "Ag", "Ag", "Ag", "Ag", "Ag", "Ag", "Ag", "Ag", "Ag", "Ag", "Ag", "Ag", "Ag", "Ag", "Ag", "Ag", "Ag", "Ag", "Ag", "Ag", "Ag", "Ag", "Ag", "Ag", "Ag", "Ag", "Ag", "Ag", "Ag", "Ag", "Ag", "Ag", "Ag", "Ag", "Ag", "Ag", "Ag", "Ag", "Ag", "Ag", "Ag", "Ag", "Ag", "Ag", "Ag", "Ag", "Ag", "Ag", "Ag", "Ag", "Ag", "Ag", "Ag", "Ag", "Ag", "Ag", "Ag", "Ag", "Ag", "Ag", "Ag", "Ag", "Ag", "Ag", "Ag", "Ag", "Ag", "Ag", "Ag", "Ag", "Ag", "Ag", "Ag", "Ag", "Ag", "Ag", "Ag", "Ag", "Ag", "Ag", "Ag", "Ag", "Ag"], "cell": [[12.3144, 0.0, 0.0], [0.0, 12.3144, 0.0], [0.0, 0.0, 12.3144]], "positions": [[0.001142, 0.002503, 0.005775], [0.001142, 2.055019, 2.058291], [2.053657, 0.002503, 2.058291], [2.053657, 2.055019, 0.005775], [0.001142, 0.002503, 4.119351], [0.001142, 2.057287, 6.162975], [2.055926, 0.002503, 6.162975], [2.053326, 2.054688, 4.110287], [0.001142, 0.002503, 8.206599], [0.001142, 2.055019, 10.267659], [2.053657, 0.002503, 10.267659], [2.053326, 2.054688, 8.215663], [0.001142, 4.116079, 0.005775], [0.001142, 6.159703, 2.060559], [2.053326, 4.107015, 2.05796], [2.055926, 6.159703, 0.005775], [0.001142, 4.105417, 4.108689], [0.001142, 6.159703, 6.162975], [2.053477, 4.107426, 6.162975], [2.053477, 6.159703, 4.110698], [0.001142, 4.105417, 8.217261], [0.001142, 6.159703, 10.265391], [2.053326, 4.107015, 10.26799], [2.053477, 6.159703, 8.215252], [0.001142, 8.203327, 0.005775], [0.001142, 10.264387, 2.058291], [2.053326, 8.212392, 2.05796], [2.053657, 10.264387, 0.005775], [0.001142, 8.213989, 4.108689], [0.001142, 10.262119, 6.162975], [2.053477, 8.211981, 6.162975], [2.053326, 10.264718, 4.110287], [0.001142, 8.213989, 8.217261], [0.001142, 10.264387, 10.267659], [2.053326, 8.212392, 10.26799], [2.053326, 10.264718, 8.215663], [4.114717, 0.002503, 0.005775], [4.105653, 2.054688, 2.05796], [6.158342, 0.002503, 2.060559], [6.158342, 2.057287, 0.005775], [4.104055, 0.002503, 4.108689], [4.106064, 2.054838, 6.162975], [6.158342, 0.002503, 6.162975], [6.158342, 2.054838, 4.110698], [4.104055, 0.002503, 8.217261], [4.105653, 2.054688, 10.26799], [6.158342, 0.002503, 10.265391], [6.158342, 2.054838, 8.215252], [4.104055, 4.105417, 0.005775], [4.106064, 6.159703, 2.05811], [6.158342, 4.107426, 2.05811], [6.158342, 6.159703, 0.005775], [4.105987, 4.107349, 4.110621], [4.105872, 6.159703, 6.162975], [6.158342, 4.107233, 6.162975], [6.158342, 6.159703, 4.110505], [4.105987, 4.107349, 8.215329], [4.106064, 6.159703, 10.26784], [6.158342, 4.107426, 10.26784], [6.158342, 6.159703, 8.215445], [4.104055, 8.213989, 0.005775], [4.105653, 10.264718, 2.05796], [6.158342, 8.211981, 2.05811], [6.158342, 10.262119, 0.005775], [4.105987, 8.212057, 4.110621], [4.106064, 10.264568, 6.162975], [6.158342, 8.212173, 6.162975], [6.158342, 10.264568, 4.110698], [4.105987, 8.212057, 8.215329], [4.105653, 10.264718, 10.26799], [6.158342, 8.211981, 10.26784], [6.158342, 10.264568, 8.215252], [8.201966, 0.002503, 0.005775], [8.21103, 2.054688, 2.05796], [10.263026, 0.002503, 2.058291], [10.263026, 2.055019, 0.005775], [8.212628, 0.002503, 4.108689], [8.210619, 2.054838, 6.162975], [10.260758, 0.002503, 6.162975], [10.263357, 2.054688, 4.110287], [8.212628, 0.002503, 8.217261], [8.21103, 2.054688, 10.26799], [10.263026, 0.002503, 10.267659], [10.263357, 2.054688, 8.215663], [8.212628, 4.105417, 0.005775], [8.210619, 6.159703, 2.05811], [10.263357, 4.107015, 2.05796], [10.260758, 6.159703, 0.005775], [8.210696, 4.107349, 4.110621], [8.210812, 6.159703, 6.162975], [10.263207, 4.107426, 6.162975], [10.263207, 6.159703, 4.110698], [8.210696, 4.107349, 8.215329], [8.210619, 6.159703, 10.26784], [10.263357, 4.107015, 10.26799], [10.263207, 6.159703, 8.215252], [8.212628, 8.213989, 0.005775], [8.21103, 10.264718, 2.05796], [10.263357, 8.212392, 2.05796], [10.263026, 10.264387, 0.005775], [8.210696, 8.212057, 4.110621], [8.210619, 10.264568, 6.162975], [10.263207, 8.211981, 6.162975], [10.263357, 10.264718, 4.110287], [8.210696, 8.212057, 8.215329], [8.21103, 10.264718, 10.26799], [10.263357, 8.212392, 10.26799], [10.263357, 10.264718, 8.215663]]}, "relaxed_by_dft_angstrom": {"symbols": ["Au", "Ag", "Ag", "Ag", "Ag", "Ag", "Ag", "Ag", "Ag", "Ag", "Ag", "Ag", "Ag", "Ag", "Ag", "Ag", "Ag", "Ag", "Ag", "Ag", "Ag", "Ag", "Ag", "Ag", "Ag", "Ag", "Ag", "Ag", "Ag", "Ag", "Ag", "Ag", "Ag", "Ag", "Ag", "Ag", "Ag", "Ag", "Ag", "Ag", "Ag", "Ag", "Ag", "Ag", "Ag", "Ag", "Ag", "Ag", "Ag", "Ag", "Ag", "Ag", "Ag", "Ag", "Ag", "Ag", "Ag", "Ag", "Ag", "Ag", "Ag", "Ag", "Ag", "Ag", "Ag", "Ag", "Ag", "Ag", "Ag", "Ag", "Ag", "Ag", "Ag", "Ag", "Ag", "Ag", "Ag", "Ag", "Ag", "Ag", "Ag", "Ag", "Ag", "Ag", "Ag", "Ag", "Ag", "Ag", "Ag", "Ag", "Ag", "Ag", "Ag", "Ag", "Ag", "Ag", "Ag", "Ag", "Ag", "Ag", "Ag", "Ag", "Ag", "Ag", "Ag", "Ag", "Ag", "Ag"], "cell": [[12.3144, 0.0, 0.0], [0.0, 12.3144, 0.0], [0.0, 0.0, 12.3144]], "positions": [[0.001142, 0.002503, 0.005775], [0.001142, 2.055019, 2.058291], [2.053658, 0.002503, 2.058291], [2.053658, 2.055019, 0.005775], [0.001142, 0.002503, 4.119351], [0.001142, 2.057287, 6.162975], [2.055926, 0.002503, 6.162975], [2.053327, 2.054688, 4.110287], [0.001142, 0.002503, 8.206599], [0.001142, 2.055019, 10.267659], [2.053658, 0.002503, 10.267659], [2.053327, 2.054688, 8.215663], [0.001142, 4.116079, 0.005775], [0.001142, 6.159703, 2.060559], [2.053327, 4.107015, 2.05796], [2.055926, 6.159703, 0.005775], [0.001142, 4.105417, 4.108689], [0.001142, 6.159703, 6.162975], [2.053477, 4.107426, 6.162975], [2.053477, 6.159703, 4.110698], [0.001142, 4.105417, 8.217261], [0.001142, 6.159703, 10.265391], [2.053327, 4.107015, 10.26799], [2.053477, 6.159703, 8.215252], [0.001142, 8.203327, 0.005775], [0.001142, 10.264387, 2.058291], [2.053327, 8.212391, 2.05796], [2.053658, 10.264387, 0.005775], [0.001142, 8.213989, 4.108689], [0.001142, 10.262119, 6.162975], [2.053477, 8.21198, 6.162975], [2.053327, 10.264718, 4.110287], [0.001142, 8.213989, 8.217261], [0.001142, 10.264387, 10.267659], [2.053327, 8.212391, 10.26799], [2.053327, 10.264718, 8.215663], [4.114718, 0.002503, 0.005775], [4.105653, 2.054688, 2.05796], [6.158342, 0.002503, 2.060559], [6.158342, 2.057287, 0.005775], [4.104056, 0.002503, 4.108689], [4.106064, 2.054838, 6.162975], [6.158342, 0.002503, 6.162975], [6.158342, 2.054838, 4.110698], [4.104056, 0.002503, 8.217261], [4.105653, 2.054688, 10.26799], [6.158342, 0.002503, 10.265391], [6.158342, 2.054838, 8.215252], [4.104056, 4.105417, 0.005775], [4.106064, 6.159703, 2.05811], [6.158342, 4.107426, 2.05811], [6.158342, 6.159703, 0.005775], [4.105988, 4.107349, 4.110621], [4.105872, 6.159703, 6.162975], [6.158342, 4.107233, 6.162975], [6.158342, 6.159703, 4.110505], [4.105988, 4.107349, 8.215329], [4.106064, 6.159703, 10.26784], [6.158342, 4.107426, 10.26784], [6.158342, 6.159703, 8.215445], [4.104056, 8.213989, 0.005775], [4.105653, 10.264718, 2.05796], [6.158342, 8.21198, 2.05811], [6.158342, 10.262119, 0.005775], [4.105988, 8.212057, 4.110621], [4.106064, 10.264568, 6.162975], [6.158342, 8.212173, 6.162975], [6.158342, 10.264568, 4.110698], [4.105988, 8.212057, 8.215329], [4.105653, 10.264718, 10.26799], [6.158342, 8.21198, 10.26784], [6.158342, 10.264568, 8.215252], [8.201966, 0.002503, 0.005775], [8.21103, 2.054688, 2.05796], [10.263026, 0.002503, 2.058291], [10.263026, 2.055019, 0.005775], [8.212628, 0.002503, 4.108689], [8.210619, 2.054838, 6.162975], [10.260758, 0.002503, 6.162975], [10.263357, 2.054688, 4.110287], [8.212628, 0.002503, 8.217261], [8.21103, 2.054688, 10.26799], [10.263026, 0.002503, 10.267659], [10.263357, 2.054688, 8.215663], [8.212628, 4.105417, 0.005775], [8.210619, 6.159703, 2.05811], [10.263357, 4.107015, 2.05796], [10.260758, 6.159703, 0.005775], [8.210696, 4.107349, 4.110621], [8.210812, 6.159703, 6.162975], [10.263207, 4.107426, 6.162975], [10.263207, 6.159703, 4.110698], [8.210696, 4.107349, 8.215329], [8.210619, 6.159703, 10.26784], [10.263357, 4.107015, 10.26799], [10.263207, 6.159703, 8.215252], [8.212628, 8.213989, 0.005775], [8.21103, 10.264718, 2.05796], [10.263357, 8.212391, 2.05796], [10.263026, 10.264387, 0.005775], [8.210696, 8.212057, 4.110621], [8.210619, 10.264568, 6.162975], [10.263207, 8.21198, 6.162975], [10.263357, 10.264718, 4.110287], [8.210696, 8.212057, 8.215329], [8.21103, 10.264718, 10.26799], [10.263357, 8.212391, 10.26799], [10.263357, 10.264718, 8.215663]]}}, {"cell": "close-packed stack, pure, with no fault", "dft_version": "0.2.0", "k_mesh": [15, 15, 5], "energy_eV": -182494.56517566176, "stress_GPa": [[0.1023, 0.0, 0.0], [0.0, 0.1023, 0.0], [0.0, 0.0, -0.0302]], "total_site_moment_bohr_magnetons": 0.0, "start_made_by": "the ideal lattice", "start_angstrom": {"symbols": ["Ag", "Ag", "Ag", "Ag", "Ag", "Ag", "Ag", "Ag", "Ag", "Ag", "Ag", "Ag", "Ag", "Ag", "Ag", "Ag", "Ag", "Ag", "Ag", "Ag", "Ag", "Ag", "Ag", "Ag"], "cell": [[5.805347, -0.0, 0.0], [2.902673, 5.027578, 0.0], [0.0, 0.0, 14.220137]], "positions": [[0.0, 0.0, 0.0], [1.451337, 2.513789, 0.0], [2.902673, -0.0, 0.0], [4.35401, 2.513789, 0.0], [1.451337, 0.83793, 2.370023], [2.902673, 3.351718, 2.370023], [4.35401, 0.83793, 2.370023], [5.805347, 3.351718, 2.370023], [2.902673, 1.675859, 4.740046], [4.35401, 4.189648, 4.740046], [5.805347, 1.675859, 4.740046], [7.256683, 4.189648, 4.740046], [4.35401, 2.513789, 7.110069], [2.902673, 0.0, 7.110069], [1.451337, 2.513789, 7.110069], [-0.0, 0.0, 7.110069], [5.805347, 3.351718, 9.480091], [4.35401, 0.83793, 9.480091], [2.902673, 3.351718, 9.480091], [1.451337, 0.83793, 9.480091], [7.256683, 4.189648, 11.850114], [5.805347, 1.675859, 11.850114], [4.35401, 4.189648, 11.850114], [2.902673, 1.675859, 11.850114]]}, "relaxed_by_dft_angstrom": {"symbols": ["Ag", "Ag", "Ag", "Ag", "Ag", "Ag", "Ag", "Ag", "Ag", "Ag", "Ag", "Ag", "Ag", "Ag", "Ag", "Ag", "Ag", "Ag", "Ag", "Ag", "Ag", "Ag", "Ag", "Ag"], "cell": [[5.805347, 0.0, 0.0], [2.902673, 5.027578, 0.0], [0.0, 0.0, 14.220137]], "positions": [[-0.0, -0.0, 0.0], [1.451336, 2.513789, 0.0], [2.902674, -0.0, 0.0], [4.35401, 2.513789, 0.0], [1.451337, 0.837929, 2.370023], [2.902673, 3.351718, 2.370023], [4.35401, 0.837929, 2.370023], [5.805347, 3.351718, 2.370023], [2.902673, 1.675859, 4.740046], [4.35401, 4.189648, 4.740046], [5.805347, 1.675859, 4.740046], [7.256683, 4.189648, 4.740046], [4.35401, 2.513789, 7.110069], [2.902674, -0.0, 7.110069], [1.451336, 2.513789, 7.110069], [-0.0, -0.0, 7.110069], [5.805347, 3.351718, 9.480091], [4.35401, 0.837929, 9.480091], [2.902673, 3.351718, 9.480091], [1.451337, 0.837929, 9.480091], [7.256683, 4.189648, 11.850114], [5.805347, 1.675859, 11.850114], [4.35401, 4.189648, 11.850114], [2.902673, 1.675859, 11.850114]]}}, {"cell": "close-packed stack, pure, with a fault", "dft_version": "0.2.0", "k_mesh": [15, 15, 5], "energy_eV": -182494.53199913597, "stress_GPa": [[0.1084, -0.0008, 0.0215], [-0.0008, 0.1075, -0.0124], [0.0215, -0.0124, -0.2204]], "total_site_moment_bohr_magnetons": 0.0, "start_made_by": "the ideal lattice", "start_angstrom": {"symbols": ["Ag", "Ag", "Ag", "Ag", "Ag", "Ag", "Ag", "Ag", "Ag", "Ag", "Ag", "Ag", "Ag", "Ag", "Ag", "Ag", "Ag", "Ag", "Ag", "Ag", "Ag", "Ag", "Ag", "Ag"], "cell": [[5.805347, -0.0, 0.0], [2.902673, 5.027578, 0.0], [-1.451337, 0.83793, 14.220137]], "positions": [[0.0, 0.0, 0.0], [1.451337, 2.513789, 0.0], [2.902673, -0.0, 0.0], [4.35401, 2.513789, 0.0], [1.451337, 0.83793, 2.370023], [2.902673, 3.351718, 2.370023], [4.35401, 0.83793, 2.370023], [5.805347, 3.351718, 2.370023], [2.902673, 1.675859, 4.740046], [4.35401, 4.189648, 4.740046], [5.805347, 1.675859, 4.740046], [7.256683, 4.189648, 4.740046], [4.35401, 2.513789, 7.110069], [5.805347, 5.027578, 7.110069], [1.451337, 2.513789, 7.110069], [2.902673, 5.027578, 7.110069], [5.805347, 3.351718, 9.480091], [4.35401, 0.83793, 9.480091], [2.902673, 3.351718, 9.480091], [1.451337, 0.83793, 9.480091], [1.451337, 4.189648, 11.850114], [0.0, 1.675859, 11.850114], [4.35401, 4.189648, 11.850114], [2.902673, 1.675859, 11.850114]]}, "relaxed_by_dft_angstrom": {"symbols": ["Ag", "Ag", "Ag", "Ag", "Ag", "Ag", "Ag", "Ag", "Ag", "Ag", "Ag", "Ag", "Ag", "Ag", "Ag", "Ag", "Ag", "Ag", "Ag", "Ag", "Ag", "Ag", "Ag", "Ag"], "cell": [[5.805347, 0.0, 0.0], [2.902673, 5.027578, 0.0], [-1.451337, 0.83793, 14.220137]], "positions": [[-0.00011, 6.3e-05, 0.003446], [1.451227, 2.513852, 0.003446], [2.902564, 6.3e-05, 0.003446], [4.3539, 2.513852, 0.003446], [1.451288, 0.837958, 2.375123], [2.902624, 3.351747, 2.375123], [4.353961, 0.837958, 2.375123], [5.805298, 3.351747, 2.375123], [2.902654, 1.67587, 4.741737], [4.353991, 4.189659, 4.741737], [5.805328, 1.67587, 4.741737], [7.256664, 4.189659, 4.741737], [4.354029, 2.513778, 7.108378], [5.805366, 5.027567, 7.108378], [1.451356, 2.513778, 7.108378], [2.902692, 5.027567, 7.108378], [5.805396, 3.35169, 9.474992], [4.354059, 0.837901, 9.474992], [2.902722, 3.35169, 9.474992], [1.451386, 0.837901, 9.474992], [1.451446, 4.189585, 11.846668], [0.00011, 1.675796, 11.846668], [4.35412, 4.189585, 11.846668], [2.902783, 1.675796, 11.846668]]}}, {"cell": "close-packed stack, one Au, with no fault", "dft_version": "0.2.0", "k_mesh": [15, 15, 5], "energy_eV": -188054.3635263766, "stress_GPa": [[0.0774, 0.0, 0.0], [0.0, 0.0774, -0.0], [0.0, -0.0, -0.0819]], "total_site_moment_bohr_magnetons": 0.0, "start_made_by": "the ideal lattice", "start_angstrom": {"symbols": ["Au", "Ag", "Ag", "Ag", "Ag", "Ag", "Ag", "Ag", "Ag", "Ag", "Ag", "Ag", "Ag", "Ag", "Ag", "Ag", "Ag", "Ag", "Ag", "Ag", "Ag", "Ag", "Ag", "Ag"], "cell": [[5.805347, -0.0, 0.0], [2.902673, 5.027578, 0.0], [0.0, 0.0, 14.220137]], "positions": [[0.0, 0.0, 0.0], [1.451337, 2.513789, 0.0], [2.902673, -0.0, 0.0], [4.35401, 2.513789, 0.0], [1.451337, 0.83793, 2.370023], [2.902673, 3.351718, 2.370023], [4.35401, 0.83793, 2.370023], [5.805347, 3.351718, 2.370023], [2.902673, 1.675859, 4.740046], [4.35401, 4.189648, 4.740046], [5.805347, 1.675859, 4.740046], [7.256683, 4.189648, 4.740046], [4.35401, 2.513789, 7.110069], [2.902673, 0.0, 7.110069], [1.451337, 2.513789, 7.110069], [-0.0, 0.0, 7.110069], [5.805347, 3.351718, 9.480091], [4.35401, 0.83793, 9.480091], [2.902673, 3.351718, 9.480091], [1.451337, 0.83793, 9.480091], [7.256683, 4.189648, 11.850114], [5.805347, 1.675859, 11.850114], [4.35401, 4.189648, 11.850114], [2.902673, 1.675859, 11.850114]]}, "relaxed_by_dft_angstrom": {"symbols": ["Au", "Ag", "Ag", "Ag", "Ag", "Ag", "Ag", "Ag", "Ag", "Ag", "Ag", "Ag", "Ag", "Ag", "Ag", "Ag", "Ag", "Ag", "Ag", "Ag", "Ag", "Ag", "Ag", "Ag"], "cell": [[5.805347, 0.0, 0.0], [2.902673, 5.027578, 0.0], [0.0, 0.0, 14.220137]], "positions": [[-0.0, -0.0, 0.0], [1.451336, 2.513789, 0.0], [2.902674, -0.0, 0.0], [4.35401, 2.513789, 0.0], [1.451945, 0.838281, 2.371815], [2.902673, 3.351016, 2.371815], [4.353402, 0.838281, 2.371815], [5.805347, 3.351718, 2.385544], [2.902673, 1.675859, 4.732348], [4.352951, 4.190259, 4.743034], [5.805347, 1.674637, 4.743034], [7.257742, 4.190259, 4.743034], [4.35401, 2.513789, 7.110069], [2.902674, -0.0, 7.110069], [1.451336, 2.513789, 7.110069], [-0.0, -0.0, 7.110069], [5.805347, 3.351718, 9.48779], [4.355069, 0.837318, 9.477103], [2.902673, 3.352941, 9.477103], [1.450278, 0.837318, 9.477103], [7.256075, 4.189297, 11.848322], [5.805347, 1.676562, 11.848322], [4.354618, 4.189297, 11.848322], [2.902673, 1.675859, 11.834593]]}}, {"cell": "close-packed stack, one Au in layer 1 from a fault", "dft_version": "0.2.0", "k_mesh": [15, 15, 5], "energy_eV": -188054.32590279073, "stress_GPa": [[0.0878, -0.0001, 0.0204], [-0.0001, 0.0877, -0.0118], [0.0204, -0.0118, -0.2911]], "total_site_moment_bohr_magnetons": 0.0, "start_made_by": "the ideal lattice", "start_angstrom": {"symbols": ["Au", "Ag", "Ag", "Ag", "Ag", "Ag", "Ag", "Ag", "Ag", "Ag", "Ag", "Ag", "Ag", "Ag", "Ag", "Ag", "Ag", "Ag", "Ag", "Ag", "Ag", "Ag", "Ag", "Ag"], "cell": [[5.805347, -0.0, 0.0], [2.902673, 5.027578, 0.0], [-1.451337, 0.83793, 14.220137]], "positions": [[0.0, 0.0, 0.0], [1.451337, 2.513789, 0.0], [2.902673, -0.0, 0.0], [4.35401, 2.513789, 0.0], [1.451337, 0.83793, 2.370023], [2.902673, 3.351718, 2.370023], [4.35401, 0.83793, 2.370023], [5.805347, 3.351718, 2.370023], [2.902673, 1.675859, 4.740046], [4.35401, 4.189648, 4.740046], [5.805347, 1.675859, 4.740046], [7.256683, 4.189648, 4.740046], [4.35401, 2.513789, 7.110069], [5.805347, 5.027578, 7.110069], [1.451337, 2.513789, 7.110069], [2.902673, 5.027578, 7.110069], [5.805347, 3.351718, 9.480091], [4.35401, 0.83793, 9.480091], [2.902673, 3.351718, 9.480091], [1.451337, 0.83793, 9.480091], [1.451337, 4.189648, 11.850114], [0.0, 1.675859, 11.850114], [4.35401, 4.189648, 11.850114], [2.902673, 1.675859, 11.850114]]}, "relaxed_by_dft_angstrom": {"symbols": ["Au", "Ag", "Ag", "Ag", "Ag", "Ag", "Ag", "Ag", "Ag", "Ag", "Ag", "Ag", "Ag", "Ag", "Ag", "Ag", "Ag", "Ag", "Ag", "Ag", "Ag", "Ag", "Ag", "Ag"], "cell": [[5.805347, 0.0, 0.0], [2.902673, 5.027578, 0.0], [-1.451337, 0.83793, 14.220137]], "positions": [[-8.7e-05, 5e-05, 0.005075], [1.448268, 2.51556, 0.003288], [2.902481, -0.003288, 0.00332], [4.356761, 2.5156, 0.00332], [1.45244, 0.838581, 2.377231], [2.902661, 3.350437, 2.377231], [4.352938, 0.838549, 2.37674], [5.805369, 3.351705, 2.392399], [2.902908, 1.675724, 4.733188], [4.352735, 4.190384, 4.745327], [5.805141, 1.674259, 4.745129], [7.257966, 4.190627, 4.745129], [4.353148, 2.513523, 7.107809], [5.805146, 5.028457, 7.107809], [1.452227, 2.513275, 7.105846], [2.902921, 5.027435, 7.111237], [5.806781, 3.350891, 9.473793], [4.353895, 0.837996, 9.472916], [2.901322, 3.350698, 9.475023], [1.451545, 0.83961, 9.475023], [1.451333, 4.188783, 11.844184], [0.000747, 1.676295, 11.844184], [4.354103, 4.189595, 11.831864], [2.902105, 1.676188, 11.844306]]}}, {"cell": "close-packed stack, one Au in layer 2 from a fault", "dft_version": "0.2.0", "k_mesh": [15, 15, 5], "energy_eV": -188054.32899764532, "stress_GPa": [[0.0848, -0.0002, 0.02], [-0.0002, 0.0845, -0.0115], [0.02, -0.0115, -0.2764]], "total_site_moment_bohr_magnetons": 0.0, "start_made_by": "the ideal lattice", "start_angstrom": {"symbols": ["Ag", "Ag", "Ag", "Ag", "Au", "Ag", "Ag", "Ag", "Ag", "Ag", "Ag", "Ag", "Ag", "Ag", "Ag", "Ag", "Ag", "Ag", "Ag", "Ag", "Ag", "Ag", "Ag", "Ag"], "cell": [[5.805347, -0.0, 0.0], [2.902673, 5.027578, 0.0], [-1.451337, 0.83793, 14.220137]], "positions": [[0.0, 0.0, 0.0], [1.451337, 2.513789, 0.0], [2.902673, -0.0, 0.0], [4.35401, 2.513789, 0.0], [1.451337, 0.83793, 2.370023], [2.902673, 3.351718, 2.370023], [4.35401, 0.83793, 2.370023], [5.805347, 3.351718, 2.370023], [2.902673, 1.675859, 4.740046], [4.35401, 4.189648, 4.740046], [5.805347, 1.675859, 4.740046], [7.256683, 4.189648, 4.740046], [4.35401, 2.513789, 7.110069], [5.805347, 5.027578, 7.110069], [1.451337, 2.513789, 7.110069], [2.902673, 5.027578, 7.110069], [5.805347, 3.351718, 9.480091], [4.35401, 0.83793, 9.480091], [2.902673, 3.351718, 9.480091], [1.451337, 0.83793, 9.480091], [1.451337, 4.189648, 11.850114], [0.0, 1.675859, 11.850114], [4.35401, 4.189648, 11.850114], [2.902673, 1.675859, 11.850114]]}, "relaxed_by_dft_angstrom": {"symbols": ["Ag", "Ag", "Ag", "Ag", "Au", "Ag", "Ag", "Ag", "Ag", "Ag", "Ag", "Ag", "Ag", "Ag", "Ag", "Ag", "Ag", "Ag", "Ag", "Ag", "Ag", "Ag", "Ag", "Ag"], "cell": [[5.805347, 0.0, 0.0], [2.902673, 5.027578, 0.0], [-1.451337, 0.83793, 14.220137]], "positions": [[-0.000339, -0.000136, 0.000807], [1.451284, 2.51415, 0.000807], [2.902818, -8.4e-05, 0.001126], [4.353829, 2.513893, -0.009328], [1.451316, 0.837941, 2.376426], [2.90236, 3.3519, 2.374888], [4.354036, 0.837623, 2.374996], [5.805625, 3.35185, 2.374996], [2.903363, 1.676337, 4.743547], [4.353941, 4.188812, 4.743547], [5.804626, 1.676276, 4.743793], [7.256749, 4.18961, 4.757373], [4.353755, 2.513936, 7.099806], [5.804201, 5.028239, 7.11088], [1.451624, 2.512582, 7.111925], [2.903862, 5.027933, 7.111925], [5.804414, 3.351533, 9.473248], [4.353705, 0.83883, 9.473248], [2.903645, 3.351158, 9.47645], [1.451709, 0.837715, 9.476437], [1.450062, 4.190384, 11.846022], [-1.4e-05, 1.675868, 11.843635], [4.355444, 4.190284, 11.84741], [2.90284, 1.674299, 11.84741]]}}, {"cell": "close-packed stack, one Au in layer 3 from a fault", "dft_version": "0.2.0", "k_mesh": [15, 15, 5], "energy_eV": -188054.33065736806, "stress_GPa": [[0.0814, -0.0002, 0.0198], [-0.0002, 0.0811, -0.0114], [0.0198, -0.0114, -0.2712]], "total_site_moment_bohr_magnetons": 0.0, "start_made_by": "the ideal lattice", "start_angstrom": {"symbols": ["Ag", "Ag", "Ag", "Ag", "Ag", "Ag", "Ag", "Ag", "Au", "Ag", "Ag", "Ag", "Ag", "Ag", "Ag", "Ag", "Ag", "Ag", "Ag", "Ag", "Ag", "Ag", "Ag", "Ag"], "cell": [[5.805347, -0.0, 0.0], [2.902673, 5.027578, 0.0], [-1.451337, 0.83793, 14.220137]], "positions": [[0.0, 0.0, 0.0], [1.451337, 2.513789, 0.0], [2.902673, -0.0, 0.0], [4.35401, 2.513789, 0.0], [1.451337, 0.83793, 2.370023], [2.902673, 3.351718, 2.370023], [4.35401, 0.83793, 2.370023], [5.805347, 3.351718, 2.370023], [2.902673, 1.675859, 4.740046], [4.35401, 4.189648, 4.740046], [5.805347, 1.675859, 4.740046], [7.256683, 4.189648, 4.740046], [4.35401, 2.513789, 7.110069], [5.805347, 5.027578, 7.110069], [1.451337, 2.513789, 7.110069], [2.902673, 5.027578, 7.110069], [5.805347, 3.351718, 9.480091], [4.35401, 0.83793, 9.480091], [2.902673, 3.351718, 9.480091], [1.451337, 0.83793, 9.480091], [1.451337, 4.189648, 11.850114], [0.0, 1.675859, 11.850114], [4.35401, 4.189648, 11.850114], [2.902673, 1.675859, 11.850114]]}, "relaxed_by_dft_angstrom": {"symbols": ["Ag", "Ag", "Ag", "Ag", "Ag", "Ag", "Ag", "Ag", "Au", "Ag", "Ag", "Ag", "Ag", "Ag", "Ag", "Ag", "Ag", "Ag", "Ag", "Ag", "Ag", "Ag", "Ag", "Ag"], "cell": [[5.805347, 0.0, 0.0], [2.902673, 5.027578, 0.0], [-1.451337, 0.83793, 14.220137]], "positions": [[0.000206, -0.000119, 0.011507], [1.452145, 2.513322, 0.000432], [2.902331, 0.000898, 0.000169], [4.353062, 2.513636, 0.000169], [1.450616, 0.837558, 2.373188], [2.902635, 3.352529, 2.373188], [4.354654, 0.837558, 2.373075], [5.805264, 3.351766, 2.360009], [2.902667, 1.675863, 4.741371], [4.353931, 4.189694, 4.741855], [5.805318, 1.675802, 4.741812], [7.256718, 4.189702, 4.741812], [4.354605, 2.514142, 7.110206], [5.805338, 5.026886, 7.110206], [1.450759, 2.514122, 7.110204], [2.902709, 5.027557, 7.124023], [5.805426, 3.351673, 9.466597], [4.352938, 0.838549, 9.477952], [2.902677, 3.350365, 9.478433], [1.452511, 0.838603, 9.478433], [1.450545, 4.190123, 11.846314], [-0.000807, 1.676307, 11.846314], [4.354967, 4.189096, 11.845078], [2.90364, 1.675301, 11.849024]]}}], "run_times": ["r²SCAN equation of state in the DFT code (1 atoms): 14 s on 16 vCPUs (Intel Xeon).", "vibrations with the learned potential PET-OMat (108 atoms): 63 s on 16 vCPUs (Intel Xeon).", "search for sites, and vibrations, with the learned potential PET-OMat (108 atoms): 75 s on 16 vCPUs (Intel Xeon).", "r²SCAN relaxation, 4 runs (24 to 108 atoms): 33 to 174 s each on 16 vCPUs (AMD EPYC, Intel Xeon).", "r²SCAN relaxation, 4 runs (24 atoms): 86 to 98 s each on 60 vCPUs (AMD EPYC).", "search for states of lower symmetry with the learned potential PET-OMat (24 atoms): 15 s on 16 vCPUs (Intel Xeon)."]}